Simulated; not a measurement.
{"formula": "La2Bi4O9", "space_group": "P-3c1", "property": "large polarons", "method": {"name": "r²SCAN, by Fröhlich's model and Feynman's solution of it, from the band masses, the Born charges and the vibrations at Γ", "program": "dft", "known_error": "In our tests on six simple semiconductors and halides, the electrons' coupling lay within 20% of the value that follows from measurements in five (listed by Devreese, arXiv:cond-mat/0004497) and was half of it in CuCl (whose measured phonon we took from memory), and holes, edges of d or f bands and compounds of Pb, Bi or Po weren't tested."}, "notes": ["The values leave out spin–orbit coupling.", "The remaining notes are on the crystal's structure and ground state.", "With spin–orbit coupling a gap in r²SCAN is usually too narrow, so it needn't be nearer the real one than the gap without."], "caution": "Some of these results are doubtful; see the notes after them.", "values": {"electron_frohlich_coupling": null, "electron_polaron_binding_meV": null, "electron_polaron_mass_m_e": null, "hole_frohlich_coupling": null, "hole_polaron_binding_meV": null, "hole_polaron_mass_m_e": null, "mean_longitudinal_polar_phonon_meV": null}, "structure": {"cell": {"a": 6.259, "c": 14.813}, "sites": [["La", "4c", 0, 0, 0.1339], ["Bi", "4d", "1/3", "2/3", 0.0263], ["Bi", "4d", "1/3", "2/3", 0.3062], ["O", "6f", 0.2822, 0, 0.25], ["O", "12g", 0.0901, 0.3944, 0.9251]], "relaxed_in": "r²SCAN", "starting_structure": "a calculated one from the Alexandria database"}, "ground_state": {"method": "r²SCAN", "program": "dft", "energy_above_hull_meV_per_atom": 111, "magnetic_order": "none"}, "notes_on_the_results": {"notes": ["A vibration at Γ is imaginary, at 35i cm⁻¹, so the crystal would distort. That vibration's kinetic energy is 63% O, 20% La and 16% Bi. The model can't be solved with that vibration. ε∞, which doesn't depend on the vibrations, is 5.50.", "The remaining notes are on the crystal's structure and ground state.", "Another structure of this formula, one from the Materials Project in space group C2, lies 53 meV per atom below the crystal.", "The ground state's band edges weren't searched for again with spin–orbit coupling, so its gap with that may be too wide.", "Without spin–orbit coupling, a wide gap in r²SCAN of an oxide of Bi is typically within about 10% of the measured edge of absorption."]}, "run_times": {"this_property": ["r²SCAN DFPT Γ-point phonons, permittivity and Born charges with their ground state (30 atoms, 36 k-points, further k-points of its own for the field's response): 1.8 min on 16 vCPUs (AMD EPYC).", "r²SCAN DFPT Γ-point phonons with their ground state (30 atoms, 144 k-points): 4.2 min on 16 vCPUs (AMD EPYC).", "r²SCAN single point with band energies, 2 runs (30 atoms, 36 k-points): 24 s (bands at 56 k-points) and 26 s (bands at 70 k-points) on 16 vCPUs.", "Together these used 1.8 vCPU-hours."]}}